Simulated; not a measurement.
{"formula": "Ir4InSb12", "space_group": "Im-3", "property": "Mössbauer parameters", "of": {"nucleus": "121Sb"}, "method": {"name": "r²SCAN", "program": "dft", "known_error": "In our tests its isomer shifts missed 16 measured ones by 0.5 mm/s on average, and its quadrupole couplings missed 83 measured ones of various elements, three of them Sb's, by 10% in the median."}, "notes": ["The parameters are for atoms at rest. Velocities are for the γ ray of 37.13 keV. The coupling is eQVzz, for the ground level's tabulated quadrupole moment Q of −543 mb (Stone, IAEA, INDC(NDS)-0833, 2021).", "The isomer shift is against InSb, from the density at the nucleus by a straight line that is fitted to the measured shifts of 16 sites. In our tests that line put InSb itself at +0.47 mm/s, and not at zero. How well it ranks similar crystals hasn't been tested.", "Spin–orbit coupling is left out, which can move the gradients at and beside Ir, In and Sb. In our tests it moved some heavy elements' by next to nothing, and Bi's in Bi₂Se₃ by over half."], "values": {"sites": {"Sb": {"isomer_shift_mm_per_s": -0.37, "quadrupole_coupling_mm_per_s": 7.05, "Vzz_1e21_V_per_m2": -16.1, "asymmetry": 0.72, "Vzz_axis": "along ⟨100⟩"}}}, "structure": {"cell": {"a": 9.38}, "sites": [["Ir", "8c", 0.25, 0.25, 0.25], ["In", "2a", 0, 0, 0], ["Sb", "24g", 0, 0.1534, 0.3388]], "relaxed_in": "r²SCAN", "starting_structure": "a calculated one from the Alexandria database"}, "ground_state": {"method": "r²SCAN", "program": "dft", "energy_above_hull_meV_per_atom": 55, "magnetic_order": "none"}, "notes_on_the_results": {"notes": ["By Löwdin's projections, Sb's valence shell holds 1.68 s and 3.26 p electrons, of which the p orbital along the axis of Vzz holds 1.18 electrons, and the two across it 1.04 each on average. These counts move charge from anions to cations, so they compare only between sites with like neighbours, and to about 0.03 electron. In our tests an imbalance of under 0.2 electron followed the gradient poorly. In a few test crystals an s electron was worth about −19 mm/s of shift, and a p electron +1."]}, "run_times": {"this_property": ["r²SCAN single point with electric field gradients (17 atoms, 8×8×8 k-mesh): 15 s on 16 vCPUs (Intel Xeon).", "r²SCAN single point with electric field gradients (17 atoms, 6×6×6 k-mesh): 38 s on 4 vCPUs (Intel Xeon).", "r²SCAN single point (17 atoms, 6×6×6 k-mesh): 39 s on 4 vCPUs (Intel Xeon).", "Together these used 9.1 vCPU-minutes."]}}